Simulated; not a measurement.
{"formula": "Sr4ZnGa2", "space_group": "I4/mmm", "property": "plasma frequency and Fermi velocity", "method": {"name": "r²SCAN", "program": "The DFT code and BoltzTraP2 26.3.1", "known_error": "In our tests on 28 metals, its plasma frequencies missed the measured ones by 13% in the median and were mostly too high, most of all in the magnets Fe and FeSn, at 1.7 and 2.6 times the measured."}, "notes": ["BoltzTraP2 interpolated the bands from 320 irreducible k-points. The sums over the Fermi surface are at 300 K, without spin–orbit coupling. The plasma frequency is Drude's, unscreened. All electrons are taken to have one mean free path λ, which isn't calculated. Correlations that make electrons heavier are left out.", "These are the figures of the magnetic order that is given, and can change much with that order."], "caution": "The crystal's structure or ground state is in some doubt; see the notes after the results.", "structure": {"cell": {"a": 7.789, "c": 7.713}, "sites": [["Sr", "8f", 0.25, 0.25, 0.25], ["Zn", "2a", 0, 0, 0], ["Ga", "4c", 0, 0.5, 0]], "relaxed_in": "r²SCAN", "starting_structure": "a calculated one from the Alexandria database"}, "values": {"plasma_frequency_eV": 2.41, "rms_fermi_velocity_1e5_m_per_s": 3.71, "resistivity_times_mean_free_path_1e-16_ohm_m2": 33.5, "lowest_plasma_frequency_eV": 1.58, "highest_plasma_frequency_eV": 2.73, "resistivity_times_mean_free_path_along_best_axis_1e-16_ohm_m2": 26.8, "resistivity_times_mean_free_path_along_worst_axis_1e-16_ohm_m2": 67.3}, "ground_state": {"method": "r²SCAN", "program": "dft", "energy_above_hull_meV_per_atom": 86, "magnetic_order": "antiferromagnetic"}, "notes_on_the_results": {"notes": ["The plasma frequency is 2.73 eV in the ab plane and 1.58 along c, with a root mean square of 2.41. On their own k-mesh, these sums have 0.54 states per eV and atom at the Fermi level.", "The resistivity times λ is 26.8 × 10⁻¹⁶ Ω m² in the ab plane and 67.3 along c, with a harmonic mean of 33.5.", "The remaining notes are on the crystal's structure and ground state.", "Only some starts reach its moments, and DFT often gives such a metal moments that the real one lacks, so this one's may not be real."]}, "run_times": {"this_property": ["r²SCAN single point with band energies, 7 runs (14 atoms, 200 k-points, spin-polarised): from 24 s (bands at 24 k-points) to 74 s (bands at 320 k-points) on 16 vCPUs (AMD EPYC), summing to 5.3 min.", "BoltzTraP2, band interpolation and Boltzmann transport, 4 runs (14 atoms): from 4 s (22 bands, 24 irreducible k-points) to 5 s (24 bands, 320 irreducible k-points) on 4 vCPUs (Intel Xeon), summing to 18 s.", "Together these used 87 vCPU-minutes."]}}